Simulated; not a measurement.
{"formula": "Li2La2Ge3", "space_group": "Cmcm", "property": "Seebeck coefficient against doping and temperature", "of": {"carriers": "holes"}, "method": {"name": "Boltzmann equation at a constant relaxation time, on r²SCAN's bands with spin–orbit coupling", "program": "The DFT code and BoltzTraP2 26.3.1", "known_error": "In our tests on six undoped semimetals at 300 K, it had the wrong sign in four, and missed the measured coefficients by 9 to 177 μV/K. In later tests with the DFT code on ScAs and WSi₂, whose bands overlap by over 1 eV, it had the right signs, and missed their small coefficients by up to 7 μV/K. Our only test on a doped crystal whose bands overlap by over 0.1 eV in r²SCAN was Cu₃SbSe₄, which is really a semiconductor, and there it missed measured coefficients by up to 340 μV/K."}, "notes": ["BoltzTraP2 interpolated the bands from 655 k-points that symmetry leaves distinct, and misses further points near the edges by about 13 meV.", "Each mass is that of one parabolic band with as many holes and the same conductivity or Seebeck coefficient. Those are of the holes alone, and count the undoped crystal's own among them.", "The values without an axis are for grains of all orientations side by side.", "While one sign of carrier conducts, the coefficient depends on how the relaxation time changes with energy, and not on its length. The second set of values has scattering in proportion to the density of states, which in doped crystals missed measurements by more, nearly always falling short, and sometimes had the wrong sign. Among undoped semimetals it had the measured sign in CoSi, NbP, NbAs, TaAs and ScAs, but on r²SCAN's bands not in Fe₂VAl.", "Doping only moves the Fermi level in the static crystal's bands, which is crude at 10²¹ per cm³. Phonon drag and polarons are left out, and whether the crystal can be so doped or so heated isn't calculated."], "caution": "Some of these results are doubtful; see the notes after them.", "structure": {"cell": {"a": 4.548, "b": 19.033, "c": 7.036}, "sites": [["Li", "8f", 0, 0.1896, 0.0616], ["La", "4c", 0, 0.3399, 0.25], ["La", "4c", 0, 0.5523, 0.25], ["Ge", "4c", 0, 0.72, 0.25], ["Ge", "8f", 0, 0.0604, 0.5709]], "relaxed_in": "r²SCAN", "starting_structure": "a measured one from the Crystallography Open Database"}, "values": {"seebeck_coefficient_microvolt_per_K": null}, "ground_state": {"method": "r²SCAN", "program": "dft", "energy_above_hull_meV_per_atom": 0, "magnetic_order": "none"}, "notes_on_the_results": {"notes": ["The interpolation misses further points near the edges by about 13 meV, which is more than our check allows. So the figures are only a guide, and aren't counted as this crystal's values.", "The undoped crystal's own electrons and holes change the coefficient by 10 μV/K or more up to 10²⁰ per cm³ at 300 K, up to 10²¹ at 600 K and up to 10²¹ at 900 K, and the second set's often at heavier doping and lower temperature too. Those values, of which some even have their sign reversed, hang on the overlap, and on giving electrons and holes the same relaxation time. r²SCAN can close a real gap.", "The bands have an overlap of 0.35 eV, against an overlap of 0.37 eV without spin–orbit coupling. A narrow gap or an overlap can change much with the method, and these results with it. r²SCAN puts empty f bands too low and filled ones too high, so these results would be unreliable if the narrow f bands of La lay near a band edge, which this calculation doesn't tell.", "Within 0.3 eV of their top, the valence bands have maxima at a point near k = (0.14, 0.05, 0) (2 valleys), at a point near k = (0, 0.74, 0.33) (4 valleys, 0.18 eV lower), at a point near k = (0, 0.05, 0.15) (2 valleys, 0.20 eV lower) and at a point near k = (0, 0.52, 0) (2 valleys, 0.26 eV lower). Here k is in the reciprocal axes of the conventional cell. Valleys with a barrier of under 15 meV between them count as one.", "If the real crystal has a gap, even HSE06 may leave it too narrow or closed, since the structure was relaxed without one, which can move the bonds that set it.", "The undoped values hang on the overlap, and the coefficient above all on the assumption that electrons and holes have the same relaxation time. At 300, 600 and 900 K the two sets disagree even in its sign, so the bands alone don't settle it.", "The highest power factor is sought among the dopings of 10¹⁷ to 10²¹ per cm³ that give the coefficient the carriers' own sign, and leave the Fermi level within 0.5 eV of the overlap. At 300, 600 and 900 K it is still rising at one of those limits. At 300, 600 and 900 K its coefficient is under 100 μV/K in size, so the carriers' own conduction of heat would leave a poor thermoelectric."]}, "run_times": {"this_property": ["r²SCAN+SOC single point with band energies, 6 runs (14 atoms, 162 k-points): from 35 s (bands at 34 k-points) to 83 s (bands at 141 k-points) on 16 vCPUs (AMD EPYC), summing to 7.0 min.", "BoltzTraP2, band interpolation and Boltzmann transport (14 atoms, 13 bands, 655 irreducible k-points): 18 s on 4 vCPUs (AMD EPYC).", "BoltzTraP2, band interpolation and search for valleys (14 atoms, 13 bands, 655 irreducible k-points): 13 s on 4 vCPUs (AMD EPYC).", "Together these used 1.9 vCPU-hours."]}}